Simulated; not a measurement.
{"formula": "Gd2Si2O7", "space_group": "P2_1/c", "property": "magnetic ground state among collinear orders", "method": {"name": "r²SCAN", "program": "dft", "known_error": "On compounds whose moments are Gd's in our tests, it told rightly whether a magnet has a net moment or is an antiferromagnet in 74 of 88, and gave a net moment to 14 of the 68 antiferromagnets. Its competing phases and elements may have used one too. Put on one zero, their energies agreed within 0.13 meV per atom in nine of ten, but about one magnetic run in fifty ended in another state."}, "notes": ["The moments are spins alone, and a site's is that within a sphere whose radius is about 0.4 of its atom's shortest bond.", "A label such as Gd1 counts that element's sites, in the structure's order.", "The measured crystal that matches it was made under high pressure, and may be only metastable at normal pressure.", "A real form can lie above another if it is made at high pressure or temperature. DFT can also misrank two forms, as r²SCAN puts rutile above anatase, and hcp Co above bcc.", "The gap in r²SCAN is typically 20 to 30% too narrow, by our tests."], "caution": "Some of these results are doubtful; see the notes after them.", "structure": {"cell": {"a": 6.561, "b": 6.658, "c": 12.551, "beta": 107.79}, "sites": [["Gd", "4e", 0.0284, 0.1084, 0.3624], ["Gd", "4e", 0.3483, 0.1783, 0.1545], ["Si", "4e", 0.2098, 0.5766, 0.3894], ["Si", "4e", 0.3967, 0.674, 0.085], ["O", "4e", 0.0033, 0.7217, 0.3328], ["O", "4e", 0.1619, 0.108, 0.9601], ["O", "4e", 0.2241, 0.0113, 0.5487], ["O", "4e", 0.2901, 0.6685, 0.6505], ["O", "4e", 0.2972, 0.5092, 0.2873], ["O", "4e", 0.3742, 0.0901, 0.341], ["O", "4e", 0.4074, 0.7167, 0.4683]], "relaxed_in": "r²SCAN", "starting_structure": "a measured one from the Crystallography Open Database"}, "values": {"magnetic_order": "ferrimagnetic", "kind_of_order_is_decided_in_this_method": false, "net_moment_μB_per_formula_unit": 0.0, "site_moments_μB": {"Gd1": 6.86, "Gd2": -6.88}, "list_of_orders": [{"order": "spins opposed in all of the Gd1–Gd2 pairs at 3.75 Å, all at 3.84 Å, none of the Gd1–Gd1 pairs at 3.86 Å, all of the Gd2–Gd2 pairs at 4.23 Å and all of the Gd1–Gd2 pairs at 4.50 Å", "energy_meV_per_magnetic_atom": -0.7}, {"order": "spins opposed in none of the Gd1–Gd2 pairs at 3.75 Å, all at 3.84 Å, all of the Gd1–Gd1 pairs at 3.86 Å, none of the Gd2–Gd2 pairs at 4.23 Å and none of the Gd1–Gd2 pairs at 4.50 Å", "energy_meV_per_magnetic_atom": -0.6}, {"order": "spins opposed in all of the Gd1–Gd2 pairs at 3.75 Å, all at 3.84 Å, all of the Gd1–Gd1 pairs at 3.86 Å, all of the Gd2–Gd2 pairs at 4.23 Å and all of the Gd1–Gd2 pairs at 4.50 Å", "energy_meV_per_magnetic_atom": -0.6}, {"order": "the ground state's order (spins opposed in all of the Gd1–Gd2 pairs at 3.75 Å, all at 3.84 Å, none of the Gd1–Gd1 pairs at 3.86 Å, none of the Gd2–Gd2 pairs at 4.23 Å and all of the Gd1–Gd2 pairs at 4.50 Å)", "energy_meV_per_magnetic_atom": -0.6}, {"order": "parallel spins", "energy_meV_per_magnetic_atom": 0}]}, "ground_state": {"method": "r²SCAN", "program": "dft", "energy_above_hull_meV_per_atom": 12}, "notes_on_the_results": {"notes": ["By their coarse meshes of k-points, the list's energies can be several meV off.", "The lowest orders that were compared lie within 1 meV per magnetic atom of each other, so in this method the crystal would order only below about 10 K, if at all, unless other pairs of spins couple more strongly.", "The crystal lies 12 meV per atom above another structure of this formula, a measured one (COD 8103805) in space group P-1.", "The magnetic order is undecided, since the lowest states are too close to rank with confidence. One of them has a net moment of 3.5 μB per formula unit, and the values are for another. Its opposed Gd moments are equal, as in an antiferromagnet, and it counts as ferrimagnetic only because no symmetry relates their sites. Spins are opposed in all of the Gd1–Gd2 pairs at 3.75 Å and in all at 3.84 Å.", "This is the lowest state found from 53 collinear starts. The list's distances and energies, per Gd, are from rougher runs with fewer k-points, on the structure relaxed from parallel spins. With the full k-points, and relaxed only where that promised a gain, this state lies 0.6 meV per Gd below parallel spins. Relaxing this order promised next to no gain, so its structure is the one to which the parallel start relaxed. The order that is lowest in the list has no final run to set against this one, so the pattern of the opposed spins is in doubt. The list leaves out further states, from −0.5 up."]}}